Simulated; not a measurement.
{"formula": "AgAl2Te3I", "space_group": "Cm", "property": "effective masses", "method": {"name": "r²SCAN+rVV10 without spin–orbit coupling or phonons, as the bare bands' conductivity masses, averaged over each edge's carriers at 300 K", "program": "The DFT code and BoltzTraP2 26.3.1", "known_error": "In our tests against HSE06 with spin–orbit coupling, r²SCAN's mean masses were 8% off for the electrons of 12 semiconductors and 13% off for the holes of nine, which were mostly too light."}, "notes": ["A carrier's mass is the harmonic mean over directions.", "The distance to the next band is the least at one k-point, among the states within 0.1 eV of the edge.", "Spin–orbit coupling on its heavy atoms can change the masses markedly.", "Coordinates of k are in the reciprocal axes of the conventional cell.", "The remaining notes are on the crystal's structure and ground state.", "r²SCAN+rVV10 puts Cu's and Ag's filled d levels too high, so such a compound's gap is typically 0.6 to 1.1 eV too narrow, and can close."], "structure": {"cell": {"a": 14.159, "b": 4.21, "c": 7.809, "beta": 99.29}, "sites": [["Ag", "2a", 0, 0, 0], ["Al", "2a", 0.2477, 0, 0.7197], ["Al", "2a", 0.495, 0, 0.4821], ["Te", "2a", 0.4338, 0, 0.7803], ["Te", "2a", 0.6857, 0, 0.5231], ["Te", "2a", 0.9289, 0, 0.3031], ["I", "2a", 0.2035, 0, 0.0241]], "relaxed_in": "r²SCAN+rVV10", "starting_structure": "a calculated one, made by putting other elements into a structure from the Materials Project or the Crystallography Open Database and relaxing it with the learned potential PET-OMat"}, "values": {"electron_mass_mₑ": 0.39, "electron_masses_by_direction_mₑ": {"along b": 0.16, "along c": 0.88, "normal to the bc plane": 11}, "electron_density_of_states_mass_mₑ": 1.2, "effective_density_of_conduction_states_at_300_K_per_cm3": 3.3e+19, "conduction_bottom_at": "zone-boundary point k = (1, 0, 0)", "distance_to_the_next_conduction_band_eV": 0.18, "hole_mass_mₑ": 0.68, "hole_masses_by_direction_mₑ": {"along b": 0.27, "at 7° from c": 1.5, "at 7° from the normal to the bc plane": 9.7}, "hole_density_of_states_mass_mₑ": 1.5, "effective_density_of_valence_states_at_300_K_per_cm3": 4.5e+19, "valence_top_at": "zone-boundary point k = (1, 0, 0)", "distance_to_the_next_valence_band_eV": 0.52}, "ground_state": {"method": "r²SCAN+rVV10", "program": "dft", "energy_above_hull_meV_per_atom": 22, "magnetic_order": "none"}, "run_times": {"this_property": ["r²SCAN+rVV10 single point with band energies, 2 runs (7 atoms, 48 k-points): 11 s (bands at 1 k-point) and 31 s (bands at 69 k-points) on 4 vCPUs (Intel Xeon).", "r²SCAN+rVV10 single point with band energies, 4 runs (7 atoms, 48 k-points): from 19 s (bands at 207 k-points) to 34 s (bands at 320 k-points) on 16 vCPUs (Intel Xeon), summing to 97 s.", "BoltzTraP2, band interpolation and Boltzmann transport (7 atoms, 4 bands, 511 irreducible k-points): 5 s on 4 vCPUs (AMD EPYC).", "Together these used 29 vCPU-minutes."]}}